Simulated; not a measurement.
{"material": "amorphous SiO₂/largely crystalline HfO₂ with an oxide layer of 75% Al and 25% W", "family": "dipole layers between amorphous silica and largely crystalline hafnia", "design": {"dopant": "W", "codopant": "Al", "share": 75}, "added_cations_1e14_per_cm2": {"Al": 5.44, "W": 1.81}, "method": "Learned potentials made this structure. NEP89 quenched the two films, and PET-MAD relaxed them, and then, with every mass set to 25 u, melted the middle of the stack at 5000 K, held it at 3200 K for 4.5 ps, cooled it to 1400 K in 9 ps and then to 100 K, and relaxed it. r²SCAN at 500 eV (PAW, Γ point, dipole correction) then relaxed it for up to 12 steps, towards 0.12 eV/Å. Atoms tagged 0 stayed where the potentials put them, and those tagged 2 moved as one body. The undoped stacks' and crystalline oxides' values were calculated beforehand in the DFT code, with the same PAW files. A threshold shift is the vacuum step of a blank, which is the same stack with a layer of HfO₂, less this stack's.", "check_against_measurements": "This method missed its check: for six elements, differences between mean shifts were 0.32 V off, where 0.25 was allowed and predicting no change gives 0.44. That supports a large change's direction, and not its size. The other quantities are unchecked. Measured with Al alone, in other stacks: +40 mV for each 10¹⁴/cm² (Suarez-Segovia et al., IEEE Electron Device Letters), and +0.12 V for 0.56 nm of its oxide (Zheng et al., IEEE Transactions on Electron Devices, 2022). No measured shift was compared for W.", "limits": "There is no silicon channel, gate metal or fixed charge, and the layer was put at the interface by hand. The potentials have no explicit long-range electrostatics. PET-MAD's energies favour large dipoles more than r²SCAN's do, so it probably exaggerates differences between layers. The slab's free faces can set its gap. The melt's height is fixed by an assumed volume for each oxide, which the added thickness mostly repeats.", "note": "This is one small glass. Its step scatters from glass to glass by 0.6 to 1.2 V, depending on the layer, so only the mean of many is a prediction. A state's shares are as the DFT code divides it among the atoms, and another division would give other shares.", "zero_of_the_shifts": "The blank only adds HfO₂ to HfO₂, which should shift nothing, yet its vacuum step lies 0.26 ± 0.05 V from that of the stack with no layer, for an unknown cause. So the zero of these shifts is unsure by about that much, and those from the blank were mostly more negative than the measured ones.", "threshold_shift_of_all_cells_V": {"mean": 0.065, "standard_error": 0.077, "cells": 125, "mean_from_the_stack_with_no_layer": 0.329}, "r2SCAN": {"vacuum_step_hafnia_less_silica_eV": -2.535, "slab_gap_eV": 2.597, "highest_filled_state_shares": {"O": 0.95, "Si": 0.01, "Hf": 0.0, "Al": 0.03, "W": 0.0}, "lowest_empty_state_shares": {"O": 0.39, "Si": 0.0, "Hf": 0.04, "Al": 0.01, "W": 0.56}, "threshold_shift_V": 0.855, "largest_force_left_eV_per_angstrom": 0.082, "dopants": {"Al": {"effective_coordination_number": 4.01, "oxygen_bond_angstrom": 1.765, "share_of_its_oxygens_on_Si": 0.36, "share_of_its_oxygens_on_Hf": 0.55}, "W": {"effective_coordination_number": 4.24, "oxygen_bond_angstrom": 1.809, "share_of_its_oxygens_on_Si": 0.11, "share_of_its_oxygens_on_Hf": 0.56}}, "Si_O_Si_bridges": 43, "oxygens_on_one_Si": 10, "O_O_bonds": 0}, "structure_from_the_learned_potentials": {"cell_angstrom": [10.5, 10.5, 29.0], "elements": "O O Si O O Si O Si Si O O O Si O O O O O O O O O O Si O O O O O Si Si O Si Si O O O O Si O O O O Si Si O Si Si Si O O Si Si O Si O O O Si O O O Si O Si O O Si O O O Si O O Hf O O O Hf O Hf O O O O O O Hf O O Hf O O O O O Hf O Hf O Hf O Hf O Hf Hf O Hf Hf Hf O Hf O O Hf O O Hf O Hf O Hf O O O O O O O O Hf Hf O Hf O O O O Hf O Hf O O O O Al O O O O O Al O Al O O Al O W O O O O Al O Al W", "tags": "10111001000001111011110001100110010111100010001010000010110100100001101012122121121112211211112112221122221222212121212211221221111211122221121211111111111111111111111", "positions_angstrom": [[4.498, 9.458, 14.785], [4.267, 9.809, 8.706], [0.966, 8.571, 16.34], [9.923, 3.33, 13.539], [0.759, 10.024, 12.19], [1.011, 0.326, 6.659], [6.202, 9.382, 6.785], [9.89, 0.207, 11.644], [4.406, 6.244, 7.127], [1.91, 1.123, 5.557], [3.037, 5.492, 7.518], [6.726, 3.792, 5.098], [10.164, 8.204, 6.546], [1.109, 6.423, 9.883], [8.615, 0.19, 12.675], [2.17, 7.703, 15.823], [8.39, 3.427, 11.409], [7.624, 4.59, 7.516], [2.403, 8.949, 10.374], [4.293, 1.557, 14.495], [2.904, 0.808, 17.066], [2.528, 0.793, 10.347], [8.337, 10.475, 7.776], [10.288, 6.881, 9.087], [7.386, 8.302, 8.824], [2.004, 4.03, 9.296], [9.351, 9.866, 10.334], [5.408, 3.419, 7.379], [9.9, 5.67, 8.081], [2.222, 10.137, 11.509], [7.143, 0.02, 11.971], [10.489, 1.35, 7.364], [3.357, 1.663, 6.084], [1.614, 5.018, 10.539], [8.288, 2.269, 6.444], [0.374, 4.32, 11.294], [5.966, 0.11, 13.059], [4.323, 4.235, 13.509], [8.274, 8.601, 10.181], [9.252, 4.658, 5.594], [2.946, 2.609, 7.365], [0.332, 9.541, 5.933], [7.156, 9.026, 11.296], [2.288, 4.052, 7.693], [7.985, 3.82, 6.126], [8.599, 2.178, 9.08], [7.595, 2.601, 10.291], [4.647, 9.438, 7.165], [2.766, 10.095, 9.231], [0.233, 6.815, 5.911], [1.908, 10.267, 7.883], [6.268, 4.406, 8.369], [8.918, 1.454, 7.682], [4.84, 5.424, 5.761], [4.475, 0.202, 13.69], [10.433, 8.205, 8.16], [3.307, 10.286, 12.68], [6.458, 3.642, 9.761], [7.622, 9.087, 7.439], [9.172, 7.248, 10.244], [4.16, 0.255, 6.312], [5.475, 5.844, 8.336], [9.91, 3.225, 11.955], [4.175, 7.852, 6.918], [10.364, 5.351, 6.549], [8.543, 8.26, 6.386], [1.026, 4.237, 6.692], [3.217, 5.377, 13.206], [2.783, 5.335, 11.617], [4.233, 2.712, 5.168], [6.936, 1.234, 10.896], [5.255, 3.833, 5.783], [8.566, 2.213, 18.267], [6.724, 0.703, 23.842], [7.153, 2.538, 19.852], [6.727, 4.202, 23.852], [1.473, 0.701, 23.843], [8.172, 0.759, 20.204], [2.769, 9.443, 23.474], [3.658, 2.447, 18.721], [7.074, 5.932, 19.664], [9.494, 2.451, 22.083], [5.681, 0.729, 20.238], [8.263, 4.297, 19.532], [7.181, 0.686, 15.954], [9.166, 7.703, 23.895], [6.772, 5.949, 21.89], [4.272, 4.312, 18.405], [5.712, 4.127, 20.17], [6.769, 9.453, 21.885], [1.766, 5.938, 19.828], [0.387, 0.685, 20.032], [2.925, 7.592, 20.108], [5.667, 7.764, 20.113], [6.773, 2.459, 21.888], [10.014, 7.855, 16.349], [10.012, 4.101, 18.18], [1.521, 5.947, 21.89], [2.771, 2.447, 23.476], [6.725, 7.704, 23.844], [7.165, 9.464, 19.828], [8.327, 6.37, 17.711], [8.02, 9.449, 23.469], [4.241, 9.445, 22.083], [0.107, 0.701, 22.369], [8.022, 2.449, 23.473], [8.765, 9.553, 18.516], [8.021, 5.95, 23.475], [2.77, 5.945, 23.478], [0.106, 7.7, 22.369], [3.914, 7.697, 23.9], [4.372, 0.607, 18.716], [3.919, 4.195, 23.902], [1.045, 2.721, 18.0], [5.355, 7.697, 22.372], [0.383, 7.791, 20.261], [4.244, 5.947, 22.09], [6.115, 9.28, 16.105], [1.473, 7.697, 23.845], [0.11, 4.2, 22.373], [2.946, 4.298, 20.03], [1.88, 9.339, 19.803], [9.166, 0.697, 23.894], [9.492, 9.451, 22.077], [3.095, 5.959, 18.178], [3.914, 0.692, 23.896], [1.524, 2.457, 21.889], [6.074, 2.401, 18.039], [0.395, 4.026, 20.144], [2.907, 0.601, 20.14], [4.363, 7.519, 18.528], [5.36, 4.199, 22.377], [5.669, 5.834, 18.262], [1.92, 2.455, 19.834], [10.262, 0.742, 17.277], [4.246, 2.45, 22.089], [1.519, 9.448, 21.886], [9.169, 4.198, 23.896], [5.355, 0.697, 22.37], [8.782, 3.242, 16.08], [9.675, 7.712, 18.559], [1.476, 4.2, 23.851], [8.18, 7.62, 20.005], [9.494, 5.95, 22.086], [6.01, 9.73, 18.088], [1.931, 4.189, 15.641], [0.968, 8.879, 17.981], [4.815, 7.752, 16.511], [1.438, 2.43, 15.261], [6.192, 3.255, 15.577], [10.318, 1.738, 11.393], [4.532, 3.246, 14.874], [0.299, 5.939, 18.474], [8.542, 6.887, 15.956], [7.459, 8.162, 15.53], [3.486, 9.331, 18.472], [9.467, 0.662, 18.906], [1.105, 10.004, 15.492], [1.296, 1.104, 16.426], [1.935, 5.028, 14.151], [3.801, 6.828, 13.663], [8.71, 5.71, 14.778], [0.336, 4.583, 16.273], [3.719, 7.791, 15.068], [3.591, 3.909, 16.308], [9.676, 4.338, 14.894], [7.323, 2.32, 16.588]]}, "structure_after_r2SCAN": {"cell_angstrom": [10.5, 10.5, 29.0], "elements": "O O Si O O Si O Si Si O O O Si O O O O O O O O O O Si O O O O O Si Si O Si Si O O O O Si O O O O Si Si O Si Si Si O O Si Si O Si O O O Si O O O Si O Si O O Si O O O Si O O Hf O O O Hf O Hf O O O O O O Hf O O Hf O O O O O Hf O Hf O Hf O Hf O Hf Hf O Hf Hf Hf O Hf O O Hf O O Hf O Hf O Hf O O O O O O O O Hf Hf O Hf O O O O Hf O Hf O O O O Al O O O O O Al O Al O O Al O W O O O O Al O Al W", "tags": "10111001000001111011110001100110010111100010001010000010110100100001101012122121121112211211112112221122221222212121212211221221111211122221121211111111111111111111111", "positions_angstrom": [[4.502, 9.119, 14.676], [4.267, 9.809, 8.706], [0.903, 8.114, 16.226], [9.971, 3.047, 13.49], [0.721, 9.96, 12.176], [1.011, 0.326, 6.659], [6.202, 9.382, 6.785], [9.869, 0.152, 11.598], [4.406, 6.244, 7.127], [1.91, 1.123, 5.557], [3.037, 5.492, 7.518], [6.726, 3.792, 5.098], [10.164, 8.204, 6.546], [1.088, 6.379, 9.911], [8.588, 0.175, 12.626], [2.167, 7.312, 15.743], [8.349, 3.313, 11.452], [7.624, 4.59, 7.516], [2.335, 8.886, 10.296], [4.215, 1.23, 14.506], [2.763, 0.29, 17.006], [2.533, 0.725, 10.383], [8.337, 10.475, 7.776], [10.288, 6.881, 9.087], [7.386, 8.302, 8.824], [1.947, 3.979, 9.272], [9.334, 9.806, 10.304], [5.408, 3.419, 7.379], [9.9, 5.67, 8.081], [2.176, 10.025, 11.476], [7.118, -0.035, 11.923], [10.489, 1.35, 7.364], [3.357, 1.663, 6.084], [1.561, 4.941, 10.519], [8.288, 2.269, 6.444], [0.308, 4.261, 11.28], [5.928, -0.02, 13.004], [4.386, 3.907, 13.393], [8.262, 8.548, 10.178], [9.252, 4.658, 5.594], [2.946, 2.609, 7.365], [0.332, 9.541, 5.933], [7.15, 8.956, 11.296], [2.288, 4.052, 7.693], [7.985, 3.82, 6.126], [8.599, 2.178, 9.08], [7.562, 2.556, 10.276], [4.647, 9.438, 7.165], [2.762, 10.071, 9.22], [0.233, 6.815, 5.911], [1.908, 10.267, 7.883], [6.268, 4.406, 8.369], [8.918, 1.454, 7.682], [4.84, 5.424, 5.761], [4.447, -0.081, 13.643], [10.433, 8.205, 8.16], [3.275, 10.019, 12.638], [6.457, 3.633, 9.759], [7.622, 9.087, 7.439], [9.161, 7.202, 10.239], [4.16, 0.255, 6.312], [5.475, 5.844, 8.336], [9.897, 3.104, 11.903], [4.175, 7.852, 6.918], [10.364, 5.351, 6.549], [8.543, 8.26, 6.386], [1.026, 4.237, 6.692], [3.263, 5.05, 13.121], [2.785, 5.116, 11.56], [4.233, 2.712, 5.168], [6.889, 1.171, 10.845], [5.255, 3.833, 5.783], [8.488, 1.7, 18.186], [6.674, 0.196, 23.724], [7.092, 2.045, 19.746], [6.678, 3.696, 23.733], [1.423, 0.194, 23.724], [8.115, 0.26, 20.117], [2.719, 8.937, 23.355], [3.584, 1.96, 18.584], [7.012, 5.461, 19.524], [9.445, 1.944, 21.964], [5.618, 0.248, 20.131], [8.188, 3.822, 19.377], [7.16, 0.302, 15.809], [9.116, 7.196, 23.776], [6.723, 5.443, 21.772], [4.192, 3.826, 18.293], [5.655, 3.628, 20.058], [6.719, 8.946, 21.766], [1.692, 5.445, 19.705], [0.324, 0.192, 19.92], [2.868, 7.092, 19.989], [5.611, 7.274, 19.969], [6.724, 1.952, 21.77], [9.98, 7.344, 16.242], [9.94, 3.6, 18.037], [1.471, 5.44, 21.772], [2.721, 1.94, 23.358], [6.675, 7.197, 23.725], [7.112, 8.978, 19.712], [8.2, 5.97, 17.598], [7.971, 8.943, 23.35], [4.191, 8.939, 21.964], [0.057, 0.194, 22.25], [7.972, 1.942, 23.354], [8.712, 9.067, 18.418], [7.972, 5.443, 23.357], [2.72, 5.438, 23.359], [0.056, 7.193, 22.251], [3.865, 7.19, 23.782], [4.302, 0.125, 18.614], [3.869, 3.688, 23.784], [0.97, 2.241, 17.872], [5.306, 7.19, 22.254], [0.335, 7.305, 20.146], [4.194, 5.44, 21.971], [6.103, 8.902, 16.0], [1.423, 7.19, 23.727], [0.06, 3.693, 22.254], [2.88, 3.806, 19.916], [1.834, 8.85, 19.687], [9.116, 0.19, 23.775], [9.443, 8.944, 21.958], [3.003, 5.469, 18.056], [3.864, 0.185, 23.777], [1.474, 1.95, 21.771], [6.02, 1.936, 17.917], [0.331, 3.512, 20.039], [2.849, 0.117, 20.035], [4.288, 7.015, 18.393], [5.31, 3.692, 22.258], [5.584, 5.335, 18.135], [1.85, 1.966, 19.71], [10.182, 0.268, 17.168], [4.196, 1.943, 21.97], [1.47, 8.941, 21.768], [9.119, 3.691, 23.778], [5.305, 0.19, 22.252], [8.759, 2.905, 16.125], [9.615, 7.232, 18.454], [1.427, 3.693, 23.732], [8.131, 7.13, 19.916], [9.444, 5.443, 21.968], [5.987, 9.329, 17.975], [1.884, 3.745, 15.502], [0.906, 8.403, 17.87], [4.803, 7.37, 16.407], [1.382, 1.992, 15.165], [6.191, 2.887, 15.485], [10.315, 1.657, 11.268], [4.534, 2.919, 14.77], [0.18, 5.436, 18.4], [8.447, 6.478, 15.854], [7.464, 7.824, 15.418], [3.448, 8.84, 18.382], [9.401, 0.174, 18.802], [0.981, 9.536, 15.358], [1.199, 0.635, 16.296], [1.998, 4.636, 14.058], [3.835, 6.493, 13.594], [8.559, 5.281, 14.699], [0.316, 4.188, 16.164], [3.707, 7.457, 14.979], [3.549, 3.498, 16.197], [9.586, 3.972, 14.854], [7.271, 1.914, 16.502]]}, "run_times": ["melt and quench of 2 cells with the learned potential PET-MAD, 64 runs (167 atoms): 2,477 to 5,431 s each on 4 vCPUs (AMD EPYC, Intel Xeon).", "r²SCAN relaxation, 128 runs (167 atoms): 90 to 1,024 s each on 16 vCPUs (AMD EPYC, Intel Xeon).", "HSE06 single point, 4 runs (167 atoms): 403 to 511 s each on 16 vCPUs (AMD EPYC)."]}